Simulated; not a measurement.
{"material": "Zr₃Si₂ on H-terminated diamond(001)", "family": "contacts to diamond", "design": {"semiconductor": "diamond", "face": "(001)", "contact": "Zr3Si2", "termination": "H"}, "name": "Zr₃Si₂ on H-terminated diamond(001)", "semiconductor": "diamond", "semiconductor_face": "(001)", "contact": "Zr3Si2", "contact_structure": "U₃Si₂ type", "contact_space_group": "P4/mbm", "spin": "none, so any magnetic order is left out", "terminating_element": "H", "segregated_element": null, "method": "Periodic cells of alternating semiconductor and contact, each with two interfaces and its own orientation of the contact, which takes the strain. The learned potential PET-MAD chose each cell's endings and arrangement. Our DFT code then relaxed all but the semiconductor's middle in r²SCAN (PAW, 480 eV). A barrier joins r²SCAN's Fermi level to the bulk's HSE06 band edges through the electrostatic potential in that middle, with spin–orbit coupling in the valence edge. It and the interface energy are means of the cell's two interfaces. The interface energy is against the bulk semiconductor and the strained contact, whose strain energy is the learned potential's, at the chemical potentials given, which are in the middle of any range that is left free, and against the pure element for any added atoms. That with no reservoir has each cell at the potentials that favour it least, of those that the two crystals allow. A relaxation has settled once its forces are under 0.12 eV/Å and the next step promises under 0.03 eV, or once they are under 0.35 eV/Å and two steps have gained under 0.03 eV.", "check_against_measurements": {"summary": "This method failed its comparison with measurements on such contacts. Against published hole barriers of 38 contacts on bare or terminated diamond, it was 0.62 eV off (root mean square), and 0.31 eV too high on average. The difference between two contacts or terminations was 0.66 eV off, which ties with the 0.67 eV of predicting none. Compounds and interface energies are unchecked. That comparison came before terminated faces were made to keep their order, and a rerun of most of those cases was no better. The calculated gap is 5.30 eV, against a measured 5.47 (as quoted by Baumann and Nemanich, Journal of Applied Physics 83, 2072, 1998). So these values are this method's, and aren't known to be a real contact's.", "properties": {}}, "notes": ["every interface is clean and at 0 K; the search lets the outer 3 to 4 Å of each crystal mix, which for a reactive metal can take up most or all of the contact, as that may be only 11 Å thick", "the search is short and can miss the lowest arrangement, and the barriers have no image lowering or band bending", "the k-mesh is shifted to leave out the zone's centre, so states at a band's very edge aren't sampled; a negative barrier means that the Fermi level lies in the band, and its size is rough", "VASP supplied the band edges' small steps from the k-mesh to the true extrema, and the spin–orbit shift", "each face has one terminating atom for each of its outer atoms, and the search favoured arrangements that keep that layer on it under the contact"], "caution": "Some of these results are doubtful; see the notes after them.", "electron_barrier_eV": 4.49, "hole_barrier_eV": 0.81, "hse06_band_gap_eV": 5.3, "interface_energy_J_per_m2": 2.22, "interface_energy_with_no_reservoir_J_per_m2": 2.34, "values_are": "means over the cells", "cells_without_a_result": 0, "barrier_standard_error_eV": 0.38, "barrier_standard_error_is": "from these cells' scatter", "chemical_potentials_against_the_elements_eV": {"C": 0.0, "Zr": -0.78, "Si": -1.17}, "cells": [{"contact_face": "(100)", "contact_strains_percent": [0.2, -4.0], "area_angstrom2": 50.7, "formula": "C184H16Si20Zr28", "electron_barrier_eV": 4.87, "hole_barrier_eV": 0.43, "interface_energy_J_per_m2": 2.01, "k_mesh": [4, 4, 1], "largest_force_eV_per_angstrom": 0.243, "relaxation_settled": true, "thickest_mixed_layer_angstrom": 0.0, "contact_atoms": 48, "contact_atoms_over_3.6_angstrom_from_the_semiconductors": 48, "structure_from_the_learned_potential": {"lattice_angstrom": [[5.035, 5.035, 0.0], [-5.035, 5.035, 0.0], [3.889, -1.364, 43.265]], "species": ["Zr", "Zr", "Si", "Si", "Zr", "Zr", "Zr", "Zr", "Si", "Si", "H", "H", "H", "H", "H", "H", "H", "H", "C", "C", "C", "C", "C", "C", "C", "C", "C", "C", "C", "C", "C", "C", "C", "C", "C", "C", "C", "C", "C", "C", "C", "C", "C", "C", "C", "C", "C", "C", "C", "C", "C", "C", "C", "C", "C", "C", "C", "C", "C", "C", "C", "C", "C", "C", "C", "C", "C", "C", "C", "C", "C", "C", "C", "C", "C", "C", "C", "C", "C", "C", "C", "C", "C", "C", "C", "C", "C", "C", "C", "C", "C", "C", "C", "C", "C", "C", "C", "C", "C", "C", "C", "C", "C", "C", "C", "C", "C", "C", "C", "C", "C", "C", "C", "C", "C", "C", "C", "C", "C", "C", "C", "C", "C", "C", "C", "C", "C", "C", "C", "C", "C", "C", "C", "C", "C", "C", "C", "C", "C", "C", "C", "C", "C", "C", "C", "C", "C", "C", "C", "C", "C", "C", "C", "C", "C", "C", "C", "C", "C", "C", "C", "C", "C", "C", "C", "C", "C", "C", "C", "C", "C", "C", "C", "C", "C", "C", "C", "C", "C", "C", "C", "C", "C", "C", "C", "C", "C", "C", "C", "C", "C", "C", "C", "C", "C", "C", "C", "C", "C", "C", "C", "C", "H", "H", "H", "H", "H", "H", "H", "H", "Si", "Si", "Zr", "Zr", "Zr", "Zr", "Si", "Si", "Zr", "Zr", "Si", "Si", "Zr", "Zr", "Zr", "Zr", "Si", "Si", "Zr", "Zr", "Si", "Si", "Zr", "Zr", "Zr", "Zr", "Si", "Si", "Zr", "Zr", "Si", "Si", "Zr", "Zr", "Zr", "Zr", "Si", "Si"], "cartesian_positions_angstrom": [[-0.996, 5.407, -16.275], [1.52, 2.889, -16.268], [3.41, 4.782, -15.34], [0.895, 7.298, -15.34], [-3.898, 5.025, -14.914], [-1.378, 2.507, -14.914], [-1.424, 7.497, -13.976], [1.093, 4.979, -13.97], [-1.538, 4.872, -13.605], [0.981, 2.352, -13.59], [-2.501, 3.803, -10.719], [0.021, 1.247, -10.726], [0.007, 8.824, -10.732], [2.516, 6.276, -10.72], [-2.51, 6.267, -10.726], [2.509, 3.794, -10.721], [-0.002, 3.796, -10.716], [-0.008, 6.272, -10.72], [0.006, 0.811, -9.723], [-2.514, 4.229, -9.714], [-2.514, 5.844, -9.718], [2.519, 4.228, -9.716], [-0.0, 4.227, -9.712], [0.004, 9.263, -9.727], [2.518, 5.844, -9.714], [0.001, 5.843, -9.712], [3.784, 6.205, -8.91], [1.261, 3.87, -8.905], [-1.26, 6.2, -8.906], [-1.258, 3.873, -8.904], [-3.776, 6.202, -8.906], [1.26, 6.2, -8.904], [-3.774, 3.872, -8.909], [3.781, 3.871, -8.91], [-1.258, 2.52, -8.096], [1.261, 2.52, -8.096], [1.26, 7.553, -8.097], [-1.259, 7.554, -8.098], [-3.775, 5.036, -7.919], [-1.257, 5.038, -7.918], [3.778, 5.036, -7.92], [1.261, 5.035, -7.917], [-2.517, 2.52, -7.172], [0.0, 2.519, -7.174], [0.002, 7.555, -7.172], [2.519, 2.519, -7.172], [-2.516, 5.035, -7.067], [0.003, 0.0, -7.067], [0.002, 5.036, -7.068], [2.52, 5.036, -7.068], [-2.516, 3.763, -6.228], [0.001, 8.797, -6.227], [-2.518, 6.313, -6.227], [0.002, 1.274, -6.228], [0.002, 3.762, -6.23], [2.519, 6.309, -6.228], [2.519, 3.763, -6.227], [0.0, 6.311, -6.227], [-1.257, 1.276, -5.338], [-1.257, 8.797, -5.335], [1.26, 8.796, -5.338], [-1.257, 3.762, -5.338], [1.26, 1.273, -5.339], [-1.258, 6.309, -5.338], [1.258, 3.763, -5.339], [1.26, 6.31, -5.339], [3.777, 5.038, -4.455], [1.258, 5.036, -4.455], [-1.259, 5.036, -4.456], [-3.776, 5.036, -4.457], [-1.26, 2.517, -4.446], [-1.258, 7.554, -4.442], [1.258, 2.517, -4.444], [1.26, 7.553, -4.444], [0.0, 0.0, -3.561], [0.0, 2.518, -3.561], [-2.518, 2.518, -3.561], [-2.518, 5.036, -3.561], [2.518, 2.518, -3.561], [2.518, 5.036, -3.561], [0.0, 5.036, -3.561], [0.0, 7.553, -3.561], [0.0, 1.259, -2.67], [0.0, 3.777, -2.67], [-2.518, 3.777, -2.67], [-2.518, 6.294, -2.67], [2.518, 3.777, -2.67], [2.518, 6.294, -2.67], [0.0, 6.294, -2.67], [0.0, 8.812, -2.67], [-3.777, 3.777, -1.78], [1.259, 1.259, -1.78], [-1.259, 1.259, -1.78], [-1.259, 3.777, -1.78], [-1.259, 6.294, -1.78], [3.777, 3.777, -1.78], [1.259, 3.777, -1.78], [1.259, 6.294, -1.78], [-3.777, 5.036, -0.89], [1.259, 2.518, -0.89], [-1.259, 2.518, -0.89], [-1.259, 5.036, -0.89], [-1.259, 7.553, -0.89], [3.777, 5.036, -0.89], [1.259, 5.036, -0.89], [1.259, 7.553, -0.89], [-2.518, 2.518, 0.0], [-2.518, 5.036, 0.0], [0.0, 0.0, 0.0], [0.0, 2.518, 0.0], [0.0, 5.036, 0.0], [0.0, 7.553, 0.0], [2.518, 2.518, 0.0], [2.518, 5.036, 0.0], [-2.518, 3.777, 0.89], [-2.518, 6.294, 0.89], [0.0, 1.259, 0.89], [0.0, 3.777, 0.89], [0.0, 6.294, 0.89], [0.0, 8.812, 0.89], [2.518, 3.777, 0.89], [2.518, 6.294, 0.89], [-1.259, 1.259, 1.78], [-1.259, 3.777, 1.78], [-3.777, 3.777, 1.78], [1.259, 1.259, 1.78], [1.259, 3.777, 1.78], [1.259, 6.294, 1.78], [-1.259, 6.294, 1.78], [3.777, 3.777, 1.78], [-1.259, 2.518, 2.67], [-1.259, 5.036, 2.67], [-3.777, 5.036, 2.67], [1.259, 2.518, 2.67], [1.259, 5.036, 2.67], [1.259, 7.553, 2.67], [-1.259, 7.553, 2.67], [3.777, 5.036, 2.67], [0.0, 0.0, 3.561], [0.0, 2.518, 3.561], [-2.518, 2.518, 3.561], [-2.518, 5.036, 3.561], [2.518, 2.518, 3.561], [2.518, 5.036, 3.561], [0.0, 5.036, 3.561], [0.0, 7.553, 3.561], [-2.52, 3.778, 4.445], [2.517, 3.776, 4.443], [-2.518, 6.295, 4.442], [2.517, 6.294, 4.446], [-0.002, 8.813, 4.454], [-0.001, 3.778, 4.457], [-0.002, 1.258, 4.454], [-0.001, 6.293, 4.456], [-3.764, 3.774, 5.34], [3.76, 3.774, 5.341], [-1.277, 3.773, 5.341], [-3.763, 6.292, 5.338], [1.274, 3.774, 5.341], [3.762, 6.292, 5.341], [-1.276, 6.294, 5.339], [1.273, 6.291, 5.341], [-3.768, 5.034, 6.228], [3.758, 5.032, 6.232], [-1.276, 5.034, 6.229], [1.272, 2.515, 6.231], [1.273, 7.55, 6.23], [1.273, 5.035, 6.23], [-1.275, 7.548, 6.228], [-1.273, 2.514, 6.23], [-0.003, 10.067, 7.067], [-0.002, 5.034, 7.066], [-0.001, 2.515, 7.066], [-0.003, 7.55, 7.066], [-2.522, 5.032, 7.171], [2.515, 2.513, 7.169], [2.518, 7.55, 7.171], [2.515, 5.034, 7.172], [-0.002, 3.776, 7.915], [-0.004, 1.256, 7.916], [-0.003, 8.808, 7.92], [-0.001, 6.292, 7.919], [2.516, 3.775, 8.096], [2.514, 6.291, 8.098], [-2.519, 3.773, 8.098], [-2.52, 6.292, 8.097], [1.162, 6.292, 8.913], [1.162, 3.774, 8.909], [-1.168, 1.256, 8.907], [1.16, 1.256, 8.908], [-1.168, 3.775, 8.908], [1.162, 8.808, 8.909], [-1.166, 8.81, 8.907], [-1.166, 6.291, 8.911], [0.8, 2.515, 9.718], [4.222, 5.033, 9.72], [0.805, 7.55, 9.72], [0.802, 5.033, 9.72], [-0.818, 2.513, 9.719], [-0.809, 5.031, 9.716], [-0.811, 7.553, 9.718], [-4.23, 5.033, 9.718], [-1.252, 2.507, 10.721], [3.802, 5.041, 10.729], [1.23, 7.557, 10.728], [1.233, 5.03, 10.727], [-1.255, 7.552, 10.718], [-3.797, 5.026, 10.719], [-1.243, 5.02, 10.719], [1.224, 2.507, 10.725], [-2.686, 3.503, 13.597], [-0.164, 0.982, 13.612], [-0.058, 3.61, 13.978], [-2.574, 6.13, 13.984], [-0.007, 8.694, 14.916], [2.509, 6.176, 14.909], [2.265, 3.417, 15.345], [-0.251, 5.932, 15.345], [-2.145, 4.037, 16.275], [0.372, 1.522, 16.281], [3.502, 4.652, 17.068], [0.986, 7.168, 17.068], [-1.768, 6.934, 17.474], [0.75, 4.417, 17.475], [-4.29, 4.412, 18.574], [-1.772, 1.894, 18.575], [0.987, 2.136, 18.974], [-1.531, 4.654, 18.972], [2.893, 4.041, 19.822], [0.374, 6.558, 19.822], [-0.236, 0.912, 20.706], [-2.754, 3.43, 20.706], [-2.522, 6.18, 21.093], [-0.004, 3.662, 21.093], [-0.004, 8.698, 22.178], [2.514, 6.18, 22.178], [2.281, 3.431, 22.564], [-0.237, 5.949, 22.564], [0.374, 1.524, 23.448], [-2.143, 4.041, 23.448], [3.505, 4.654, 24.296], [0.986, 7.171, 24.298], [-1.771, 6.932, 24.696], [0.747, 4.414, 24.696], [-4.287, 4.416, 25.794], [-1.77, 1.899, 25.795], [0.987, 2.135, 26.2], [-1.532, 4.654, 26.2]]}, "structure_relaxed_in_r2scan": {"lattice_angstrom": [[5.035, 5.035, 0.0], [-5.035, 5.035, 0.0], [3.887, -1.354, 43.286]], "species": ["Zr", "Zr", "Si", "Si", "Zr", "Zr", "Zr", "Zr", "Si", "Si", "H", "H", "H", "H", "H", "H", "H", "H", "C", "C", "C", "C", "C", "C", "C", "C", "C", "C", "C", "C", "C", "C", "C", "C", "C", "C", "C", "C", "C", "C", "C", "C", "C", "C", "C", "C", "C", "C", "C", "C", "C", "C", "C", "C", "C", "C", "C", "C", "C", "C", "C", "C", "C", "C", "C", "C", "C", "C", "C", "C", "C", "C", "C", "C", "C", "C", "C", "C", "C", "C", "C", "C", "C", "C", "C", "C", "C", "C", "C", "C", "C", "C", "C", "C", "C", "C", "C", "C", "C", "C", "C", "C", "C", "C", "C", "C", "C", "C", "C", "C", "C", "C", "C", "C", "C", "C", "C", "C", "C", "C", "C", "C", "C", "C", "C", "C", "C", "C", "C", "C", "C", "C", "C", "C", "C", "C", "C", "C", "C", "C", "C", "C", "C", "C", "C", "C", "C", "C", "C", "C", "C", "C", "C", "C", "C", "C", "C", "C", "C", "C", "C", "C", "C", "C", "C", "C", "C", "C", "C", "C", "C", "C", "C", "C", "C", "C", "C", "C", "C", "C", "C", "C", "C", "C", "C", "C", "C", "C", "C", "C", "C", "C", "C", "C", "C", "C", "C", "C", "C", "C", "C", "C", "H", "H", "H", "H", "H", "H", "H", "H", "Si", "Si", "Zr", "Zr", "Zr", "Zr", "Si", "Si", "Zr", "Zr", "Si", "Si", "Zr", "Zr", "Zr", "Zr", "Si", "Si", "Zr", "Zr", "Si", "Si", "Zr", "Zr", "Zr", "Zr", "Si", "Si", "Zr", "Zr", "Si", "Si", "Zr", "Zr", "Zr", "Zr", "Si", "Si"], "cartesian_positions_angstrom": [[-0.987, 5.403, -16.294], [1.53, 2.886, -16.292], [3.391, 4.749, -15.353], [0.875, 7.264, -15.353], [-3.897, 5.012, -14.924], [-1.378, 2.495, -14.924], [-1.458, 7.451, -13.97], [1.06, 4.934, -13.963], [-1.556, 4.836, -13.611], [0.962, 2.317, -13.605], [-2.521, 3.808, -10.739], [-0.006, 1.232, -10.729], [0.002, 8.841, -10.725], [2.522, 6.281, -10.729], [-2.527, 6.259, -10.726], [2.514, 3.799, -10.722], [-0.002, 3.799, -10.73], [0.005, 6.272, -10.728], [-0.001, 0.813, -9.719], [-2.518, 4.223, -9.728], [-2.519, 5.842, -9.715], [2.518, 4.228, -9.713], [0.001, 4.224, -9.722], [0.001, 9.262, -9.712], [2.519, 5.85, -9.722], [0.002, 5.847, -9.717], [3.776, 6.206, -8.912], [1.257, 3.865, -8.912], [-1.257, 6.207, -8.912], [-1.26, 3.866, -8.915], [-3.776, 6.206, -8.91], [1.261, 6.206, -8.913], [-3.773, 3.866, -8.912], [3.776, 3.866, -8.91], [-1.26, 2.519, -8.109], [1.257, 2.518, -8.105], [1.261, 7.554, -8.108], [-1.256, 7.553, -8.105], [-3.776, 5.036, -7.916], [-1.259, 5.034, -7.917], [3.777, 5.038, -7.917], [1.258, 5.036, -7.917], [-2.517, 2.516, -7.178], [-0.001, 2.517, -7.178], [0.001, 7.554, -7.178], [2.518, 2.519, -7.179], [-2.517, 5.036, -7.065], [0.0, 0.001, -7.065], [-0.001, 5.037, -7.065], [2.518, 5.036, -7.064], [-2.517, 3.762, -6.229], [-0.001, 8.798, -6.229], [-2.517, 6.308, -6.231], [-0.001, 1.275, -6.229], [-0.0, 3.762, -6.23], [2.518, 6.31, -6.228], [2.518, 3.762, -6.228], [-0.0, 6.309, -6.231], [-1.258, 1.274, -5.341], [-1.259, 8.796, -5.341], [1.259, 8.797, -5.341], [-1.258, 3.762, -5.341], [1.259, 1.275, -5.341], [-1.26, 6.31, -5.343], [1.259, 3.761, -5.34], [1.258, 6.31, -5.341], [3.776, 5.035, -4.458], [1.26, 5.036, -4.457], [-1.258, 5.036, -4.456], [-3.777, 5.035, -4.457], [-1.258, 2.519, -4.444], [-1.26, 7.552, -4.446], [1.26, 2.518, -4.446], [1.258, 7.553, -4.444], [0.0, 0.0, -3.561], [0.0, 2.518, -3.561], [-2.518, 2.518, -3.561], [-2.518, 5.036, -3.561], [2.518, 2.518, -3.561], [2.518, 5.036, -3.561], [0.0, 5.036, -3.561], [0.0, 7.553, -3.561], [0.0, 1.259, -2.67], [0.0, 3.777, -2.67], [-2.518, 3.777, -2.67], [-2.518, 6.294, -2.67], [2.518, 3.777, -2.67], [2.518, 6.294, -2.67], [0.0, 6.294, -2.67], [0.0, 8.812, -2.67], [-3.777, 3.777, -1.78], [1.259, 1.259, -1.78], [-1.259, 1.259, -1.78], [-1.259, 3.777, -1.78], [-1.259, 6.294, -1.78], [3.777, 3.777, -1.78], [1.259, 3.777, -1.78], [1.259, 6.294, -1.78], [-3.777, 5.036, -0.89], [1.259, 2.518, -0.89], [-1.259, 2.518, -0.89], [-1.259, 5.036, -0.89], [-1.259, 7.553, -0.89], [3.777, 5.036, -0.89], [1.259, 5.036, -0.89], [1.259, 7.553, -0.89], [-2.518, 2.518, 0.0], [-2.518, 5.036, 0.0], [0.0, 0.0, 0.0], [0.0, 2.518, 0.0], [0.0, 5.036, 0.0], [0.0, 7.553, 0.0], [2.518, 2.518, 0.0], [2.518, 5.036, 0.0], [-2.518, 3.777, 0.89], [-2.518, 6.294, 0.89], [0.0, 1.259, 0.89], [0.0, 3.777, 0.89], [0.0, 6.294, 0.89], [0.0, 8.812, 0.89], [2.518, 3.777, 0.89], [2.518, 6.294, 0.89], [-1.259, 1.259, 1.78], [-1.259, 3.777, 1.78], [-3.777, 3.777, 1.78], [1.259, 1.259, 1.78], [1.259, 3.777, 1.78], [1.259, 6.294, 1.78], [-1.259, 6.294, 1.78], [3.777, 3.777, 1.78], [-1.259, 2.518, 2.67], [-1.259, 5.036, 2.67], [-3.777, 5.036, 2.67], [1.259, 2.518, 2.67], [1.259, 5.036, 2.67], [1.259, 7.553, 2.67], [-1.259, 7.553, 2.67], [3.777, 5.036, 2.67], [0.0, 0.0, 3.561], [0.0, 2.518, 3.561], [-2.518, 2.518, 3.561], [-2.518, 5.036, 3.561], [2.518, 2.518, 3.561], [2.518, 5.036, 3.561], [0.0, 5.036, 3.561], [0.0, 7.553, 3.561], [-2.517, 3.776, 4.444], [2.519, 3.778, 4.444], [-2.518, 6.293, 4.444], [2.52, 6.294, 4.445], [-0.0, 8.812, 4.456], [0.0, 3.776, 4.456], [0.002, 1.26, 4.456], [-0.0, 6.295, 4.455], [-3.762, 3.777, 5.34], [3.762, 3.777, 5.341], [-1.274, 3.776, 5.343], [-3.76, 6.294, 5.34], [1.276, 3.777, 5.341], [3.764, 6.293, 5.343], [-1.275, 6.296, 5.341], [1.274, 6.297, 5.341], [-3.762, 5.035, 6.231], [3.764, 5.034, 6.232], [-1.272, 5.037, 6.231], [1.274, 2.516, 6.23], [1.275, 7.554, 6.232], [1.274, 5.036, 6.232], [-1.273, 7.556, 6.232], [-1.272, 2.517, 6.232], [0.001, 10.071, 7.067], [0.001, 5.037, 7.068], [0.002, 2.518, 7.067], [0.002, 7.554, 7.066], [-2.518, 5.034, 7.178], [2.519, 2.52, 7.178], [2.518, 7.552, 7.179], [2.519, 5.035, 7.179], [-0.001, 3.778, 7.919], [-0.001, 1.26, 7.917], [0.002, 8.812, 7.916], [0.002, 6.296, 7.918], [2.52, 3.776, 8.104], [2.519, 6.294, 8.105], [-2.517, 3.775, 8.105], [-2.515, 6.295, 8.104], [1.172, 6.293, 8.912], [1.174, 3.777, 8.913], [-1.169, 1.261, 8.913], [1.171, 1.262, 8.91], [-1.17, 3.775, 8.914], [1.17, 8.813, 8.91], [-1.168, 8.814, 8.913], [-1.168, 6.293, 8.913], [0.808, 2.52, 9.717], [4.224, 5.038, 9.723], [0.813, 7.552, 9.72], [0.816, 5.036, 9.727], [-0.811, 2.519, 9.727], [-0.812, 5.034, 9.724], [-0.809, 7.552, 9.72], [-4.228, 5.036, 9.716], [-1.233, 2.518, 10.736], [3.804, 5.034, 10.732], [1.238, 7.552, 10.726], [1.245, 5.039, 10.737], [-1.226, 7.558, 10.734], [-3.812, 5.033, 10.729], [-1.245, 5.037, 10.732], [1.228, 2.516, 10.729], [-2.707, 3.482, 13.596], [-0.187, 0.963, 13.603], [-0.089, 3.578, 13.953], [-2.606, 6.097, 13.96], [-0.01, 8.694, 14.917], [2.507, 6.177, 14.913], [2.242, 3.395, 15.343], [-0.274, 5.91, 15.343], [-2.136, 4.049, 16.282], [0.381, 1.533, 16.285], [3.5, 4.652, 17.066], [0.983, 7.169, 17.066], [-1.76, 6.944, 17.475], [0.757, 4.426, 17.476], [-4.295, 4.409, 18.561], [-1.777, 1.892, 18.561], [0.991, 2.141, 18.976], [-1.528, 4.659, 18.975], [2.895, 4.045, 19.822], [0.377, 6.563, 19.823], [-0.255, 0.896, 20.702], [-2.772, 3.413, 20.702], [-2.535, 6.168, 21.088], [-0.017, 3.651, 21.088], [-0.017, 8.686, 22.187], [2.501, 6.168, 22.187], [2.263, 3.413, 22.573], [-0.254, 5.931, 22.573], [0.377, 1.527, 23.453], [-2.14, 4.045, 23.452], [3.508, 4.659, 24.299], [0.991, 7.176, 24.3], [-1.776, 6.927, 24.714], [0.742, 4.409, 24.714], [-4.277, 4.426, 25.798], [-1.76, 1.908, 25.8], [0.984, 2.134, 26.21], [-1.534, 4.651, 26.21]]}}, {"contact_face": "(001)", "contact_strains_percent": [0.2, 0.2], "area_angstrom2": 50.7, "formula": "C168H16Si16Zr24", "electron_barrier_eV": 4.11, "hole_barrier_eV": 1.19, "interface_energy_J_per_m2": 2.43, "rough_electron_barriers_at_the_semiconductors_upper_and_lower_faces_from_the_field_in_its_middle_eV": [4.39, 3.83], "k_mesh": [4, 4, 1], "largest_force_eV_per_angstrom": 0.238, "relaxation_settled": true, "thickest_mixed_layer_angstrom": 0.0, "contact_atoms": 40, "contact_atoms_over_3.6_angstrom_from_the_semiconductors": 40, "structure_from_the_learned_potential": {"lattice_angstrom": [[5.035, 5.035, 0.0], [-5.035, 5.035, 0.0], [0.996, -1.283, 37.724]], "species": ["Si", "Si", "Zr", "Zr", "Si", "Si", "Zr", "Zr", "Zr", "Zr", "H", "H", "H", "H", "H", "H", "H", "H", "C", "C", "C", "C", "C", "C", "C", "C", "C", "C", "C", "C", "C", "C", "C", "C", "C", "C", "C", "C", "C", "C", "C", "C", "C", "C", "C", "C", "C", "C", "C", "C", "C", "C", "C", "C", "C", "C", "C", "C", "C", "C", "C", "C", "C", "C", "C", "C", "C", "C", "C", "C", "C", "C", "C", "C", "C", "C", "C", "C", "C", "C", "C", "C", "C", "C", "C", "C", "C", "C", "C", "C", "C", "C", "C", "C", "C", "C", "C", "C", "C", "C", "C", "C", "C", "C", "C", "C", "C", "C", "C", "C", "C", "C", "C", "C", "C", "C", "C", "C", "C", "C", "C", "C", "C", "C", "C", "C", "C", "C", "C", "C", "C", "C", "C", "C", "C", "C", "C", "C", "C", "C", "C", "C", "C", "C", "C", "C", "C", "C", "C", "C", "C", "C", "C", "C", "C", "C", "C", "C", "C", "C", "C", "C", "C", "C", "C", "C", "C", "C", "C", "C", "C", "C", "C", "C", "C", "C", "C", "C", "C", "C", "C", "C", "C", "C", "C", "C", "H", "H", "H", "H", "H", "H", "H", "H", "Zr", "Zr", "Si", "Si", "Si", "Si", "Zr", "Zr", "Zr", "Zr", "Si", "Si", "Si", "Si", "Zr", "Zr", "Zr", "Zr", "Zr", "Zr", "Si", "Si", "Si", "Si", "Zr", "Zr", "Zr", "Zr", "Zr", "Zr"], "cartesian_positions_angstrom": [[0.192, 6.31, -13.03], [2.653, 6.308, -13.033], [-1.094, 8.825, -13.033], [-1.094, 3.79, -13.032], [1.425, 2.511, -13.019], [-3.611, 5.069, -13.019], [-0.344, 1.274, -11.342], [-1.843, 6.308, -11.332], [1.425, 4.563, -11.316], [1.424, 8.054, -11.316], [-1.252, 4.988, -8.956], [3.766, 4.995, -8.955], [-1.29, 2.567, -8.958], [-1.233, 7.592, -8.954], [1.271, 2.52, -8.944], [-3.775, 5.02, -8.95], [1.251, 5.081, -8.932], [1.268, 7.517, -8.931], [-1.261, 4.582, -7.926], [3.776, 4.584, -7.927], [1.26, 8.005, -7.927], [-1.258, 2.976, -7.929], [-3.778, 4.582, -7.935], [1.265, 2.962, -7.93], [1.266, 4.578, -7.934], [-1.258, 8.008, -7.927], [-2.521, 4.943, -7.132], [-2.511, 2.61, -7.131], [-0.002, 9.982, -7.131], [2.521, 2.612, -7.124], [0.0, 7.646, -7.122], [0.001, 2.612, -7.131], [0.002, 4.948, -7.128], [2.518, 4.943, -7.127], [-2.52, 6.295, -6.314], [0.005, 6.297, -6.311], [0.003, 1.261, -6.315], [2.519, 6.292, -6.315], [0.008, 3.779, -6.141], [-2.515, 3.779, -6.142], [0.003, 8.815, -6.139], [2.52, 3.78, -6.14], [-3.777, 6.298, -5.387], [3.78, 6.29, -5.389], [-1.256, 6.294, -5.391], [1.258, 6.296, -5.387], [3.777, 3.783, -5.295], [1.261, 8.811, -5.291], [-1.25, 3.781, -5.295], [1.264, 3.778, -5.294], [-1.258, 5.048, -4.444], [3.776, 5.046, -4.447], [1.257, 2.513, -4.449], [-3.774, 5.047, -4.448], [1.26, 5.044, -4.448], [1.256, 7.543, -4.447], [-1.256, 7.548, -4.452], [-1.259, 2.508, -4.453], [0.0, 0.0, -3.561], [0.0, 2.518, -3.561], [-2.518, 2.518, -3.561], [-2.518, 5.036, -3.561], [2.518, 2.518, -3.561], [2.518, 5.036, -3.561], [0.0, 5.036, -3.561], [0.0, 7.553, -3.561], [0.0, 1.259, -2.67], [0.0, 3.777, -2.67], [-2.518, 3.777, -2.67], [-2.518, 6.294, -2.67], [2.518, 3.777, -2.67], [2.518, 6.294, -2.67], [0.0, 6.294, -2.67], [0.0, 8.812, -2.67], [-3.777, 3.777, -1.78], [1.259, 1.259, -1.78], [-1.259, 1.259, -1.78], [-1.259, 3.777, -1.78], [-1.259, 6.294, -1.78], [3.777, 3.777, -1.78], [1.259, 3.777, -1.78], [1.259, 6.294, -1.78], [-3.777, 5.036, -0.89], [1.259, 2.518, -0.89], [-1.259, 2.518, -0.89], [-1.259, 5.036, -0.89], [-1.259, 7.553, -0.89], [3.777, 5.036, -0.89], [1.259, 5.036, -0.89], [1.259, 7.553, -0.89], [-2.518, 2.518, 0.0], [-2.518, 5.036, 0.0], [0.0, 0.0, 0.0], [0.0, 2.518, 0.0], [0.0, 5.036, 0.0], [0.0, 7.553, 0.0], [2.518, 2.518, 0.0], [2.518, 5.036, 0.0], [-2.518, 3.777, 0.89], [-2.518, 6.294, 0.89], [0.0, 1.259, 0.89], [0.0, 3.777, 0.89], [0.0, 6.294, 0.89], [0.0, 8.812, 0.89], [2.518, 3.777, 0.89], [2.518, 6.294, 0.89], [-1.259, 1.259, 1.78], [-1.259, 3.777, 1.78], [-3.777, 3.777, 1.78], [1.259, 1.259, 1.78], [1.259, 3.777, 1.78], [1.259, 6.294, 1.78], [-1.259, 6.294, 1.78], [3.777, 3.777, 1.78], [-1.259, 2.518, 2.67], [-1.259, 5.036, 2.67], [-3.777, 5.036, 2.67], [1.259, 2.518, 2.67], [1.259, 5.036, 2.67], [1.259, 7.553, 2.67], [-1.259, 7.553, 2.67], [3.777, 5.036, 2.67], [0.0, 0.0, 3.561], [0.0, 2.518, 3.561], [-2.518, 2.518, 3.561], [-2.518, 5.036, 3.561], [2.518, 2.518, 3.561], [2.518, 5.036, 3.561], [0.0, 5.036, 3.561], [0.0, 7.553, 3.561], [2.519, 6.292, 4.443], [-2.519, 3.775, 4.444], [-2.519, 6.297, 4.442], [2.518, 3.778, 4.444], [0.001, 6.294, 4.453], [-0.002, 3.778, 4.455], [-0.002, 8.811, 4.459], [-0.004, 1.258, 4.459], [1.274, 6.293, 5.336], [-1.276, 3.781, 5.34], [3.758, 6.296, 5.342], [-1.276, 6.296, 5.336], [1.273, 3.778, 5.34], [3.758, 3.779, 5.342], [-3.76, 6.295, 5.339], [-3.761, 3.773, 5.338], [1.274, 7.549, 6.228], [-1.279, 7.551, 6.231], [3.759, 5.04, 6.228], [-1.28, 2.52, 6.228], [1.27, 5.038, 6.228], [-3.763, 5.034, 6.228], [-1.279, 5.039, 6.226], [1.272, 2.519, 6.23], [-0.002, 7.553, 7.065], [-0.005, 5.037, 7.062], [5.031, 5.041, 7.063], [-0.003, 2.519, 7.065], [2.514, 7.553, 7.168], [2.515, 5.035, 7.168], [2.514, 2.516, 7.17], [-2.518, 5.035, 7.168], [0.002, 8.816, 7.908], [-0.001, 3.779, 7.915], [-0.002, 1.261, 7.914], [-0.002, 6.295, 7.914], [2.508, 6.298, 8.098], [2.513, 3.774, 8.091], [-2.521, 3.778, 8.096], [-2.522, 6.293, 8.096], [1.166, 3.778, 8.9], [-1.166, 8.815, 8.898], [-1.171, 1.256, 8.9], [1.159, 8.814, 8.907], [1.16, 6.296, 8.906], [1.16, 1.255, 8.905], [-1.17, 3.78, 8.9], [-1.167, 6.295, 8.902], [0.812, 5.036, 9.714], [-0.815, 2.522, 9.704], [-0.803, 7.552, 9.703], [0.805, 2.523, 9.704], [4.22, 5.035, 9.712], [0.81, 7.552, 9.715], [-4.239, 5.036, 9.721], [-0.812, 5.031, 9.712], [1.226, 5.041, 10.723], [-1.28, 2.516, 10.702], [-1.27, 7.551, 10.7], [1.264, 7.55, 10.715], [1.261, 2.521, 10.703], [3.79, 5.028, 10.714], [-3.823, 5.038, 10.731], [-1.242, 5.03, 10.716], [-0.099, 2.505, 13.397], [-0.098, 7.539, 13.401], [-2.614, 6.244, 13.545], [3.638, 5.023, 13.546], [-2.614, 3.805, 13.548], [1.201, 5.022, 13.551], [-4.368, 5.024, 15.368], [-0.863, 5.024, 15.371], [2.424, 6.775, 15.373], [2.421, 3.272, 15.374], [-2.616, 6.256, 17.222], [3.653, 5.023, 17.222], [1.188, 5.025, 17.224], [-2.616, 3.792, 17.223], [-0.098, 2.507, 17.243], [-0.099, 7.543, 17.243], [-4.361, 5.025, 19.092], [-0.87, 5.025, 19.092], [2.42, 3.279, 19.092], [2.422, 6.77, 19.092], [-2.615, 6.257, 20.953], [3.653, 5.024, 20.953], [1.188, 5.026, 20.954], [-2.615, 3.793, 20.954], [-0.097, 2.507, 20.95], [-0.098, 7.543, 20.951], [-4.354, 5.025, 22.816], [-0.876, 5.024, 22.816], [2.42, 3.285, 22.811], [2.422, 6.766, 22.81]]}, "structure_relaxed_in_r2scan": {"lattice_angstrom": [[5.035, 5.035, 0.0], [-5.035, 5.035, 0.0], [1.013, -1.28, 38.094]], "species": ["Si", "Si", "Zr", "Zr", "Si", "Si", "Zr", "Zr", "Zr", "Zr", "H", "H", "H", "H", "H", "H", "H", "H", "C", "C", "C", "C", "C", "C", "C", "C", "C", "C", "C", "C", "C", "C", "C", "C", "C", "C", "C", "C", "C", "C", "C", "C", "C", "C", "C", "C", "C", "C", "C", "C", "C", "C", "C", "C", "C", "C", "C", "C", "C", "C", "C", "C", "C", "C", "C", "C", "C", "C", "C", "C", "C", "C", "C", "C", "C", "C", "C", "C", "C", "C", "C", "C", "C", "C", "C", "C", "C", "C", "C", "C", "C", "C", "C", "C", "C", "C", "C", "C", "C", "C", "C", "C", "C", "C", "C", "C", "C", "C", "C", "C", "C", "C", "C", "C", "C", "C", "C", "C", "C", "C", "C", "C", "C", "C", "C", "C", "C", "C", "C", "C", "C", "C", "C", "C", "C", "C", "C", "C", "C", "C", "C", "C", "C", "C", "C", "C", "C", "C", "C", "C", "C", "C", "C", "C", "C", "C", "C", "C", "C", "C", "C", "C", "C", "C", "C", "C", "C", "C", "C", "C", "C", "C", "C", "C", "C", "C", "C", "C", "C", "C", "C", "C", "C", "C", "C", "C", "H", "H", "H", "H", "H", "H", "H", "H", "Zr", "Zr", "Si", "Si", "Si", "Si", "Zr", "Zr", "Zr", "Zr", "Si", "Si", "Si", "Si", "Zr", "Zr", "Zr", "Zr", "Zr", "Zr", "Si", "Si", "Si", "Si", "Zr", "Zr", "Zr", "Zr", "Zr", "Zr"], "cartesian_positions_angstrom": [[0.176, 6.306, -13.496], [2.64, 6.306, -13.497], [-1.109, 8.824, -13.521], [-1.11, 3.788, -13.52], [1.409, 2.508, -13.428], [-3.626, 5.068, -13.428], [-0.383, 1.27, -11.766], [-1.836, 6.306, -11.763], [1.407, 4.626, -11.742], [1.406, 7.986, -11.742], [-1.254, 5.003, -8.962], [3.77, 5.003, -8.962], [-1.263, 2.552, -8.962], [-1.253, 7.585, -8.962], [1.259, 2.53, -8.954], [-3.778, 5.018, -8.955], [1.26, 5.029, -8.957], [1.257, 7.561, -8.958], [-1.258, 4.588, -7.944], [3.779, 4.588, -7.944], [1.258, 8.004, -7.947], [-1.259, 2.967, -7.944], [-3.776, 4.59, -7.943], [1.26, 2.961, -7.943], [1.262, 4.583, -7.947], [-1.26, 8.003, -7.944], [-2.517, 4.946, -7.134], [-2.519, 2.609, -7.137], [0.001, 9.981, -7.134], [2.518, 2.607, -7.133], [-0.0, 7.642, -7.136], [-0.0, 2.606, -7.135], [0.002, 4.946, -7.138], [2.519, 4.946, -7.138], [-2.517, 6.294, -6.322], [0.001, 6.293, -6.324], [0.0, 1.257, -6.323], [2.518, 6.296, -6.325], [0.002, 3.777, -6.144], [-2.519, 3.777, -6.144], [0.002, 8.813, -6.144], [2.518, 3.777, -6.144], [-3.777, 6.295, -5.397], [3.777, 6.294, -5.398], [-1.258, 6.294, -5.398], [1.259, 6.294, -5.398], [3.778, 3.778, -5.295], [1.26, 8.811, -5.296], [-1.259, 3.778, -5.297], [1.259, 3.778, -5.294], [-1.258, 5.046, -4.454], [3.777, 5.047, -4.453], [1.26, 2.508, -4.453], [-3.777, 5.045, -4.455], [1.258, 5.046, -4.453], [1.259, 7.543, -4.455], [-1.259, 7.543, -4.454], [-1.26, 2.508, -4.455], [0.0, 0.0, -3.561], [0.0, 2.518, -3.561], [-2.518, 2.518, -3.561], [-2.518, 5.036, -3.561], [2.518, 2.518, -3.561], [2.518, 5.036, -3.561], [0.0, 5.036, -3.561], [0.0, 7.553, -3.561], [0.0, 1.259, -2.67], [0.0, 3.777, -2.67], [-2.518, 3.777, -2.67], [-2.518, 6.294, -2.67], [2.518, 3.777, -2.67], [2.518, 6.294, -2.67], [0.0, 6.294, -2.67], [0.0, 8.812, -2.67], [-3.777, 3.777, -1.78], [1.259, 1.259, -1.78], [-1.259, 1.259, -1.78], [-1.259, 3.777, -1.78], [-1.259, 6.294, -1.78], [3.777, 3.777, -1.78], [1.259, 3.777, -1.78], [1.259, 6.294, -1.78], [-3.777, 5.036, -0.89], [1.259, 2.518, -0.89], [-1.259, 2.518, -0.89], [-1.259, 5.036, -0.89], [-1.259, 7.553, -0.89], [3.777, 5.036, -0.89], [1.259, 5.036, -0.89], [1.259, 7.553, -0.89], [-2.518, 2.518, 0.0], [-2.518, 5.036, 0.0], [0.0, 0.0, 0.0], [0.0, 2.518, 0.0], [0.0, 5.036, 0.0], [0.0, 7.553, 0.0], [2.518, 2.518, 0.0], [2.518, 5.036, 0.0], [-2.518, 3.777, 0.89], [-2.518, 6.294, 0.89], [0.0, 1.259, 0.89], [0.0, 3.777, 0.89], [0.0, 6.294, 0.89], [0.0, 8.812, 0.89], [2.518, 3.777, 0.89], [2.518, 6.294, 0.89], [-1.259, 1.259, 1.78], [-1.259, 3.777, 1.78], [-3.777, 3.777, 1.78], [1.259, 1.259, 1.78], [1.259, 3.777, 1.78], [1.259, 6.294, 1.78], [-1.259, 6.294, 1.78], [3.777, 3.777, 1.78], [-1.259, 2.518, 2.67], [-1.259, 5.036, 2.67], [-3.777, 5.036, 2.67], [1.259, 2.518, 2.67], [1.259, 5.036, 2.67], [1.259, 7.553, 2.67], [-1.259, 7.553, 2.67], [3.777, 5.036, 2.67], [0.0, 0.0, 3.561], [0.0, 2.518, 3.561], [-2.518, 2.518, 3.561], [-2.518, 5.036, 3.561], [2.518, 2.518, 3.561], [2.518, 5.036, 3.561], [0.0, 5.036, 3.561], [0.0, 7.553, 3.561], [2.517, 6.294, 4.446], [-2.517, 3.776, 4.446], [-2.517, 6.294, 4.444], [2.518, 3.777, 4.446], [0.003, 6.294, 4.456], [0.0, 3.777, 4.457], [-0.002, 8.811, 4.457], [-0.003, 1.259, 4.457], [1.275, 6.295, 5.342], [-1.273, 3.777, 5.341], [3.76, 6.293, 5.341], [-1.273, 6.296, 5.339], [1.275, 3.777, 5.341], [3.761, 3.779, 5.342], [-3.762, 6.294, 5.338], [-3.762, 3.774, 5.34], [1.275, 7.552, 6.232], [-1.273, 7.554, 6.23], [3.761, 5.037, 6.233], [-1.274, 2.517, 6.23], [1.273, 5.036, 6.232], [-3.76, 5.034, 6.23], [-1.273, 5.036, 6.229], [1.274, 2.516, 6.23], [0.0, 7.553, 7.067], [-0.001, 5.037, 7.07], [5.036, 5.035, 7.069], [0.0, 2.517, 7.067], [2.519, 7.555, 7.179], [2.518, 5.035, 7.177], [2.518, 2.516, 7.176], [-2.515, 5.036, 7.174], [0.001, 8.809, 7.919], [-0.001, 3.775, 7.918], [-0.001, 1.261, 7.919], [-0.003, 6.298, 7.92], [2.517, 6.294, 8.103], [2.518, 3.774, 8.101], [-2.514, 3.782, 8.103], [-2.518, 6.291, 8.103], [1.168, 3.775, 8.908], [-1.169, 8.812, 8.91], [-1.168, 1.259, 8.912], [1.17, 8.815, 8.91], [1.167, 6.296, 8.908], [1.168, 1.257, 8.911], [-1.167, 3.778, 8.913], [-1.169, 6.296, 8.914], [0.81, 5.036, 9.714], [-0.811, 2.519, 9.719], [-0.812, 7.554, 9.721], [0.81, 2.517, 9.718], [4.222, 5.034, 9.716], [0.809, 7.555, 9.716], [-4.227, 5.036, 9.724], [-0.814, 5.035, 9.726], [1.229, 5.038, 10.724], [-1.258, 2.515, 10.725], [-1.262, 7.553, 10.725], [1.256, 7.558, 10.72], [1.26, 2.518, 10.721], [3.797, 5.03, 10.723], [-3.807, 5.037, 10.733], [-1.236, 5.032, 10.735], [-0.096, 2.51, 13.522], [-0.096, 7.543, 13.523], [-2.612, 6.218, 13.602], [3.611, 5.026, 13.627], [-2.612, 3.835, 13.602], [1.233, 5.026, 13.628], [-4.375, 5.026, 15.425], [-0.852, 5.026, 15.427], [2.422, 6.797, 15.429], [2.422, 3.255, 15.429], [-2.614, 6.254, 17.278], [3.65, 5.026, 17.272], [1.194, 5.026, 17.273], [-2.614, 3.798, 17.278], [-0.096, 2.508, 17.319], [-0.096, 7.544, 17.319], [-4.36, 5.026, 19.135], [-0.868, 5.026, 19.135], [2.422, 3.281, 19.132], [2.422, 6.771, 19.132], [-2.614, 6.253, 20.948], [3.649, 5.026, 20.954], [1.195, 5.026, 20.954], [-2.614, 3.799, 20.948], [-0.096, 2.508, 20.933], [-0.096, 7.544, 20.933], [-4.356, 5.026, 22.782], [-0.872, 5.026, 22.782], [2.422, 3.267, 22.777], [2.422, 6.784, 22.777]]}}], "notes_on_the_results": {"notes": ["at hole barriers under 0.59 eV the Fermi level is inside r²SCAN's own valence band, whose holes may hold the barrier up", "the search could add or remove atoms at the chemical potentials given, as if from a reservoir, and the interface energy includes what that gained; had the two crystals been their only source, with pure elements left over, the same cells would give 2.34 J/m², or less if those elements reacted in turn"]}, "run_times": ["structure search with the learned potential PET-MAD, 2 runs (224 to 248 atoms): 1,527 to 2,622 s each on 16 vCPUs (AMD EPYC).", "r²SCAN relaxation in our DFT code, 2 runs (224 to 248 atoms): 214 to 367 s each on 16 vCPUs (AMD EPYC, Intel Xeon).", "r²SCAN single point in our DFT code, 2 runs (224 to 248 atoms): 401 to 506 s each on 16 vCPUs (AMD EPYC)."]}